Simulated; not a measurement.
{"formula": "Sc3NS2", "space_group": "P-3m1", "property": "plasma frequency and Fermi velocity", "method": {"name": "r²SCAN", "program": "The DFT code and BoltzTraP2 26.3.1", "known_error": "In our tests on 28 metals, its plasma frequencies missed the measured ones by 13% in the median and were mostly too high, most of all in the magnets Fe and FeSn, at 1.7 and 2.6 times the measured."}, "notes": ["BoltzTraP2 interpolated the bands from 290 irreducible k-points. The sums over the Fermi surface are at 300 K, without spin–orbit coupling. The plasma frequency is Drude's, unscreened. All electrons are taken to have one mean free path λ, which isn't calculated. Correlations that make electrons heavier are left out."], "values": {"plasma_frequency_eV": 4.52, "rms_fermi_velocity_1e5_m_per_s": 5.56, "resistivity_times_mean_free_path_1e-16_ohm_m2": 14.4, "lowest_plasma_frequency_eV": 4.39, "highest_plasma_frequency_eV": 4.78, "resistivity_times_mean_free_path_along_best_axis_1e-16_ohm_m2": 12.8, "resistivity_times_mean_free_path_along_worst_axis_1e-16_ohm_m2": 15.3}, "structure": {"cell": {"a": 3.461, "c": 8.898}, "sites": [["Sc", "1a", 0, 0, 0], ["Sc", "2d", "1/3", "2/3", 0.3698], ["N", "1b", 0, 0, 0.5], ["S", "2d", "1/3", "2/3", 0.8209]], "relaxed_in": "r²SCAN", "starting_structure": "a calculated one from the Open Quantum Materials Database"}, "ground_state": {"method": "r²SCAN", "program": "dft", "energy_above_hull_meV_per_atom": 77, "magnetic_order": "none"}, "notes_on_the_results": {"notes": ["The plasma frequency is 4.39 eV in the ab plane and 4.78 along c, with a root mean square of 4.52. On their own k-mesh, these sums have 0.39 states per eV and atom at the Fermi level.", "The resistivity times λ is 15.3 × 10⁻¹⁶ Ω m² in the ab plane and 12.8 along c, with a harmonic mean of 14.4."]}, "run_times": {"this_property": ["r²SCAN single point with band energies, 3 runs (6 atoms, 605 k-points): from 9 s (bands at 96 k-points) to 15 s (bands at 320 k-points) on 4 vCPUs (AMD EPYC), summing to 37 s.", "BoltzTraP2, band interpolation and Boltzmann transport, 2 runs (6 atoms, 3 bands): 5 s (96 irreducible k-points) and 6 s (290 irreducible k-points) on 4 vCPUs (AMD EPYC).", "Together these used 3.2 vCPU-minutes."]}}